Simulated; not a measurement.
{"formula": "CdBeS2", "space_group": "Pna2_1", "property": "electronic permittivity and Born charges", "method": {"name": "HSE06 perturbation theory, with the ions held, on the structure from r²SCAN", "program": "dft", "known_error": "In our tests of HSE06 on 19 crystals without moments, the electronic permittivity was typically 2% from the measured one, and at worst 35% too low."}, "notes": ["Those differ slightly, which adds to the error of any difference between the runs, and can by itself fail a check.", "The indices and the reflectance, at normal incidence, hold well below the gap and above the vibrations, and the polarisability is by Clausius and Mossotti's relation. A single permittivity is a mean over directions, and the single index and the reflectance follow from the mean electronic permittivity. The principal indices are listed lowest first, and the birefringence is their spread.", "Tensors have x along a and y in the plane of a and b, and a Born tensor is that of the atom at its site's listed position, with a row for each direction of the field. An element's sites are numbered in the structure's order.", "The structure's stability wasn't tested in HSE06.", "The remaining notes are on the crystal's structure and ground state.", "The gap in r²SCAN is typically 20 to 30% too narrow, by our tests."], "caution": "Some of these results are doubtful; see the notes after them.", "structure": {"cell": {"a": 6.443, "b": 7.657, "c": 6.196}, "sites": [["Cd", "4a", 0.0892, 0.1223, 0], ["Be", "4a", 0.0707, 0.6257, 0.0008], ["S", "4a", 0.0502, 0.596, 0.6592], ["S", "4a", 0.1111, 0.1543, 0.5927]], "relaxed_in": "r²SCAN", "starting_structure": "a calculated one from the Alexandria database"}, "values": {"electronic_permittivity": 5.16, "refractive_index": 2.27, "principal_refractive_indices": [2.237, 2.288, 2.289], "birefringence": 0.053, "reflectance_below_the_gap": 0.151, "electronic_polarisability_Å3_per_formula_unit": 10.6, "electronic_permittivity_tensor": [[5.0, 0, 0], [0, 5.24, 0], [0, 0, 5.23]], "born_charges_e": [{"site": "Cd", "mean": 2.16, "tensor": [[2.05, -0.07, 0.06], [0.07, 2.17, 0.08], [-0.02, -0.08, 2.24]]}, {"site": "Be", "mean": 1.78, "tensor": [[1.8, 0.07, -0.05], [-0.11, 1.72, -0.13], [0.05, 0.1, 1.82]]}, {"site": "S1", "mean": -1.97, "tensor": [[-1.74, -0.09, -0.06], [-0.11, -1.96, -0.17], [-0.06, -0.2, -2.2]]}, {"site": "S2", "mean": -1.97, "tensor": [[-2.11, 0.16, 0.04], [0.14, -1.93, 0.08], [0.04, 0.07, -1.85]]}]}, "ground_state": {"method": "r²SCAN", "program": "dft", "energy_above_hull_meV_per_atom": 31, "magnetic_order": "none"}, "notes_on_the_results": {"notes": ["The field's k-mesh was a little too coarse. So HSE06's response is corrected by two thirds of the change that r²SCAN shows from that mesh to a converged one, since HSE06's electronic permittivity changed by about that share in our tests. Uncorrected, the mean electronic permittivity is 5.14."]}, "run_times": {"this_property": ["HSE06 single point (16 atoms, 8 k-points): 19 s on 16 vCPUs (AMD EPYC).", "HSE06 DFPT permittivity and Born charges with their ground state (16 atoms, 8 k-points): 6.5 min on 16 vCPUs (AMD EPYC).", "HSE06 DFPT permittivity and Born charges with their ground state (16 atoms, 36 k-points): 14 min on 32 vCPUs (AMD EPYC).", "r²SCAN DFPT permittivity and Born charges with their ground state (16 atoms, 8 k-points): 95 s on 4 vCPUs (AMD EPYC).", "r²SCAN DFPT permittivity and Born charges with their ground state (16 atoms, 36 k-points): 78 s on 16 vCPUs (AMD EPYC).", "r²SCAN DFPT permittivity and Born charges with their ground state (16 atoms, 36 k-points, further k-points of its own for the field's response): 21 s on 16 vCPUs (AMD EPYC).", "Together these used 10 vCPU-hours."]}}